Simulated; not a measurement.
{"formula": "(O2)SnF5", "space_group": "C2", "property": "magnetic ground state among collinear orders", "method": {"name": "r²SCAN+rVV10", "program": "dft", "known_error": "On insulators without a U in our tests, it told rightly whether a magnet has a net moment or is an antiferromagnet in 124 of 135, missed measured ordered moments by 0.4 μB on average, and gave an order to 9 of 22 that really have none. Its competing phases and elements may have used one too. Put on one zero, their energies agreed within 0.13 meV per atom in nine of ten, but about one magnetic run in fifty ended in another state."}, "notes": ["The moments are spins alone, and a site's is that within a sphere whose radius is about 0.4 of its atom's shortest bond.", "A label such as O1 counts that element's sites, in the structure's order.", "The values with spin–orbit coupling rest on a further run, with no atom moved and the spins started along c. All the others leave it out.", "Where the moments lie on non-metals, the gap in r²SCAN+rVV10 can be far narrower than a hybrid functional's."], "caution": "Some of these results are doubtful; see the notes after them.", "values": {"magnetic_order": "ferromagnetic", "kind_of_order_is_decided_in_this_method": false, "net_moment_μB_per_formula_unit": 1.0, "magnetisation_T": 0.11, "site_moments_μB": {"O1": 0.31, "O2": 0.27, "F2": -0.03}, "with_spin_orbit": {"sizes_of_spin_moments_μB": {"O": 0.29}, "net_spin_moment_μB_per_formula_unit": 1.0}, "without_it_on_the_same_k_points": {"sizes_of_spin_moments_μB": {"O": 0.29}, "net_spin_moment_μB_per_formula_unit": 1.0}, "list_of_orders": [{"order": "spins opposed in all of the O1–O2 pairs at 2.96 Å, half at 4.59 Å, half at 6.10 Å and none of the O1–O1 pairs at 6.63 Å", "energy_meV_per_magnetic_atom": -0.1}, {"order": "spins opposed in all of the O1–O2 pairs at 2.96 Å, half at 4.59 Å, half at 6.10 Å and all of the O1–O1 pairs at 6.63 Å", "energy_meV_per_magnetic_atom": 0.0}, {"order": "parallel spins", "energy_meV_per_magnetic_atom": 0}]}, "structure": {"cell": {"a": 9.008, "b": 4.094, "c": 6.628, "beta": 117.82}, "sites": [["Sn", "2a", 0, 0, 0], ["O", "2b", 0, 0.5297, 0.5], ["O", "2b", 0, 0.8076, 0.5], ["F", "2a", 0, 0.4984, 0], ["F", "4c", 0.1397, -0.0063, 0.843], ["F", "4c", 0.1917, 0.9956, 0.2969]], "relaxed_in": "r²SCAN+rVV10", "starting_structure": "a calculated one from the Alexandria database"}, "ground_state": {"method": "r²SCAN+rVV10", "program": "dft", "energy_above_hull_meV_per_atom": 0}, "notes_on_the_results": {"notes": ["By their coarse meshes of k-points, the list's energies can be several meV off.", "The lowest orders that were compared lie within 1 meV per magnetic atom of each other, so in this method the crystal would order only below about 10 K, if at all, unless other pairs of spins couple more strongly.", "The magnetic order is undecided, since the lowest states are too close to rank with confidence. One of them has opposed spins and no net moment, and the values are for another.", "No state is clearly lower than this one, of those found from 13 collinear starts. The list's distances and energies, per O, are from rougher runs with fewer k-points, on the structure relaxed from parallel spins. With the full k-points, and relaxed only where that promised a gain, the best other state lies 0.1 meV per O lower. That is so slight that parallel spins are shown by convention. The list leaves out further states, from +0.1 up."]}}